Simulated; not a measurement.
{"formula": "Hf4InSn", "space_group": "Cmmm", "property": "optical response and colour of a metal", "method": {"name": "r²SCAN", "program": "dft", "known_error": "In our tests on 21 metals, its reflectance near 633 nm missed the measured one by 4 percentage points in the median, but by 19 to 28 in copper, TiN and AuAl₂, and in an earlier test by 38 in VN."}, "notes": ["The spectrum is that of independent particles, without local fields or spin–orbit coupling. The free electrons' damping isn't calculated, but taken as 0.1 eV. The transitions between bands are smeared by 0.1 eV, and their lifetimes, which would smooth peaks and dips, are left out.", "A reflectance is a flat surface's at normal incidence, and the colour is that of its mirror reflection in daylight. They and ε are means over polarisations. The film is free-standing and has that mean ε, and the sunlight is AM1.5G. The sphere is far smaller than the wavelength, and a value for a range is a mean over photon energy. The dip is the lowest clear local minimum from 390 to 750 nm, and its place is only rough.", "The lowest plasmon is taken as the first energy at which ε₁ rises through zero with an ε₂ under 2, or under 5 if that zero is sharp. The strongest peak of energy loss can lie far higher. Over 8 eV ε₁ often grazes zero, so the plasmon can be many eV wide, and another zero could have counted. Its energy hasn't been tested against measurement."], "structure": {"cell": {"a": 4.398, "b": 13.638, "c": 4.406}, "sites": [["Hf", "4i", 0, 0.3294, 0], ["Hf", "4j", 0, 0.1712, 0.5], ["In", "2a", 0, 0, 0], ["Sn", "2c", 0.5, 0, 0.5]], "relaxed_in": "r²SCAN", "starting_structure": "a calculated one from the Alexandria database"}, "values": {"unscreened_plasma_energy_of_free_electrons_eV": 3.82, "least_unscreened_plasma_energy_over_polarisations_eV": 3.06, "polarisation_of_plasmon_and_onset": "along a", "lowest_plasmon_eV": 15.47, "interband_onset_eV": null, "reflectance_percent": {"450 nm": 49, "550 nm": 55, "633 nm": 59, "650 nm": 59}, "permittivity_at_633_nm": {"ε1": -0.07, "ε2": 28}, "dip_in_reflectance": {"wavelength_nm": 480, "reflectance_percent": 48}, "interband_ε2": {"0.5 eV": 22, "0.75 eV": 21, "1 eV": 32, "1.25 eV": 31, "1.5 eV": 31, "2 eV": 26, "3 eV": 21, "5 eV": 12}, "plasmonic_quality_−ε1/ε2_at_633_nm": 0.0, "colour_CIELAB": {"L*": 79, "a*": 2, "b*": 5, "C*": 6}, "sunlight_absorbed_by_an_opaque_piece_percent": 44, "daylight_through_a_10_nm_film_percent": 20, "width_of_hyperbolic_range_eV": 0.0, "absorption_of_a_small_sphere_in_water_um2_per_um3": {"400 to 700 nm": 12, "700 to 1350 nm": 3.8}, "mean_interband_ε2_from_800_to_2500_nm": 27}, "ground_state": {"method": "r²SCAN", "program": "dft", "energy_above_hull_meV_per_atom": 79, "magnetic_order": "none"}, "notes_on_the_results": {"notes": ["The free electrons' plasma energy is 3.82 eV (4.2 along a, 3.1 along b and 4.1 along c). The plasmon is given for light polarised along a, where the crystal conducts best. That polarisation's ε₁ first rises through zero at 0.70 eV, but with an ε₂ of 22 that is too damped to count as a plasmon. The lowest zero that is sharp, or has little loss, is the plasmon at 15.47 eV.", "Up to 8 eV, the mean ε₂ of the transitions between bands has local peaks of 32 at 1.1 eV, 21 at 3.1 eV and 16 at 4.6 eV. For light polarised along a, the ε₂ of the transitions between bands is already over 1 at 0.3 eV, the lowest energy that is looked at, so no onset is given. A clear window, in which it stays under 1 just above the plasmon, is looked for only where the plasmon lies under 5 eV.", "At 633 nm, by axis, ε is 1.9 + 28i along a, −1.8 + 29i along b and −0.30 + 27i along c. Depending on the polarisation, it reflects 58% along a, 60% along b and 59% along c, a contrast of 3 points by the unrounded values.", "The absorption of a small sphere of it in water has no strong, clear peak between 0.5 and 5 eV, but rises to 41 μm² per μm³ by 5 eV. The sphere's plasmon needs ε₁ near −3.5 and a small ε₂.", "From 3.21 eV to 3.90 eV, ε₁ is negative for one polarisation and positive for another, and that is the widest of several such stretches. But to count as hyperbolic it has to be larger in size than ε₂ in both, and no such range is 0.05 eV wide. Within that stretch it comes nearest at 3.76 eV, where ε is −5.3 + 16i along a, 1.0 + 14i along b and −5.6 + 16i along c."]}, "run_times": {"this_property": ["r²SCAN single point with independent-particle optics (6 atoms, 480 k-points, 240-point k-mesh for the optics, 125 bands, k·p interpolation between the k-points): 2.0 min on 4 vCPUs (Intel Xeon)."]}}